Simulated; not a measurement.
{"film": "amorphous SiO₂ with one OH group to six Si", "gas": "O₂", "method": "Plane-wave PAW DFT in VASP 6.6.1, at Γ, in fixed periodic cells with one neutral molecule or atom of the gas. The learned potential PET-MAD-S 1.6, with D3, proposed the sites and paths, and chose the optimiser's steps. It knows no spin, so it was shown N₂ in place of O₂. The search can therefore miss places where O₂ takes an electron from the film or reacts with it. Any structure here was then relaxed on r²SCAN+rVV10's own forces, with a cutoff of 400 eV and VASP's standard PAW datasets for most non-metals. Those settings also gave the vibrations, and leave multiple bonds such as N₂'s about 1% too long. Energies are single points at those structures, with more accurate datasets and a cutoff of 600 eV, in r²SCAN+rVV10, rev-vdW-DF2, PBE0-D3(BJ) and r²SCAN. The last lacks long-range dispersion, and any of them may prefer another site or path than the first's. O₂ is held in its triplet. Energies have no zero-point or thermal term, unless they say so.", "cells": "The film is modelled by 5 periodic cells, with no surface, which were chosen from 12 for a low energy and a wide gap. Each was built from chosen groups, with no dangling bond, by Wooten, Winer and Weaire's bond switching on our own rough springs, at a chosen 2.15 g/cm³, so its chemistry is assumed, and a deposited film has more defects. The learned potential PET-MAD-S 1.6 then relaxed each, with or without a brief anneal, and kept whichever of 60 or more local disturbances lowered it, and r²SCAN+rVV10 relaxed it to zero stress. This case tried 5 of them, with their atoms relaxed again in VASP.", "check_against_measurements": "This case has no verdict of its own. r²SCAN+rVV10's medians, with zero-point energy, were compared with measurements by marks that were set beforehand. Plain, melt-quenched amorphous SiO₂ passes, against silica glass. For He, Ne, H₂, O₂, Ar and N₂ the barriers to diffusion are off by 0.11 eV (14%) on average, and the permeabilities, at 200 to 1,000 °C, by a factor of 5. With Kr too, the permeabilities' activation energies are off by 0.16 eV (19%). Ar's barriers are too high, and O₂'s and N₂'s too low. SiO₂ of ordinary density that was built by bond switching is too open: its permeabilities are about 30 times too high, and their activation energies just miss their mark of 25%. A looser set of four barriers to diffusion, whose real films may differ from these cells, is off by 44%, and misses its mark of 35%. He's in amorphous ZrSiO₄ is within 1%, and water's is too low by under 10% in SiO₂ and by about a quarter in porous SiCOH, but H₂'s in hydrogenated carbon is six times too high. Against membranes that probably have pores or defects, with no mark, the activation energies of He and H₂ in SiC:H are six to eight times too high, and in the most methylated SiCOH, He's is about 20% too high and CO₂'s a third of the measured one. So a deposited film may pass a gas far more easily than these cells do.", "known_errors": "These are of the barrier to permeation in r²SCAN+rVV10, with percentages of the values' mean size. A case's cells scatter by 0.42 eV (37%) on average, as a standard deviation, so a median of five is itself rough. In cells of 22 films, nearly all of light elements, eight k-points or single points in a second code (our DFT code) each moved it by under 0.01 eV (under 1%) on average. Relaxing at the final settings moved it by 0.02 eV (1%), mostly through one cell that fell by a fifth. In the learned potential, eight copies of the cell with one molecule lowered it by 0.04 eV (3%) on average, and by up to 0.12 eV, in the 20 that converged. A harder search from another seed gave the same value, to 0.03 eV, in 24 of 28 cells, a lower one in two, a higher one in one, and no path in one. ", "film_alone": {"atoms_in_a_cell": {"Si": 36, "O": 75, "H": 6}, "density_g_per_cm3": 2.19}, "definitions": "A cell's path is the lowest that was found on which the gas can go on without end, in any one direction, through the periodic film. A window is a narrow place between two voids, and a top is a maximum of the energy along a path. The barrier to permeation is the highest top's energy minus the free gas's, and is negative where the whole path lies below that. The barrier to diffusion is that top's energy minus the cell's lowest site's, for a gas that has come to equilibrium among the sites. The gas has to stay whole, with no new covalent bond, though it may bind to a metal's ion, and H₂O, NH₃, HF and H₂ to any cation. Nothing here includes pinholes, cracks, grain boundaries, pores wider than a cell or transport after a reaction, any of which can carry far more in a real film. The potential searched the windows, dropping any hop in which the gas reacts, and it alone shows that a path joins up. DFT converged those of its tops that could be the highest, and their rivals, and then relaxed to both sides of the highest. A ring is a loop of the film's bonds at that top. The gas is followed in straight lines from the top to the minima on both sides, and may cross the smallest ring well before or after the top, which counts only if that ring is still whole. A larger ring is also named if one was found around the gas at the top. A top's lowest vibration is taken for the one along the path, and is left out. The gas's vibrations are harmonic, with the film held. One whose force constant is negative or under 0.05 eV/Å² is listed as soft, and is raised to that wherever it's used. The film's strain energy is that of its atoms as they stand, with the gas taken away, minus the relaxed film's. Two of the film's atoms count as bonded up to 0.33 Å beyond their covalent radii's sum, but not a metal to a metal, Si or Ge, nor two cations that only share an edge. A bond is listed as broken or made only if their distance also changes by more than 0.5 Å.", "cells_with_a_value": 5, "methods_with_dispersion_agree_on_that": {"on_the_sign": true, "spread_eV": 0.16, "as_a_percent_of_r²SCAN+rVV10's": 24}, "rough_permeability": {"about": "By transition-state theory at each cell's highest top alone: (kT/h) × (q_top/q_gas) × exp(−E/kT) × L²/(3V) ÷ RT. E is the barrier to permeation with no zero-point energy, L the path's repeat and V the cell's volume. q_top is the partition function of the gas's vibrations there, less the lowest, and q_gas the free ideal gas's in a unit volume, both from the bottoms of their wells. Every method takes r²SCAN+rVV10's vibrations. For a dilute gas, the flux through a film is this times the difference in pressure, divided by the thickness. It leaves out other paths and tops, tunnelling, the film's own motion and any change in the film on heating. It's therefore uncertain by a power of ten at best, and by many where the barrier is high, the film is cold or the cells differ.", "r²SCAN+rVV10's_in_each_cell": {"25 °C": [-32.7, -17.5, -29.4, -19.1, -26.8], "200 °C": [-26.3, -16.5, -24.2, -17.5, -22.3], "400 °C": [-23.0, -15.9, -21.5, -16.6, -19.9]}}, "by_cell": {"cell 1": {"search": "The potential tried 74 windows and relaxed 37 hops among 39 sites, in 37,655 force calls. The path repeats after 11.8 Å. DFT was run at 2 of its 3 tops, and at 2 of rival paths.", "highest_top": {"energy_above_the_free_gas_eV": {"r²SCAN+rVV10": 0.96, "rev-vdW-DF2": 1.12, "PBE0-D3(BJ)": 1.26, "r²SCAN": 1.23}, "r²SCAN+rVV10": {"it_is": "a converged saddle", "zero-point_energy_above_the_free_gas's_eV": 0.05, "gas's_wavenumbers_per_cm": [130, 230, 270, 300, 1590], "gas's_bonds_Å": [1.23], "nearest_contacts_Å": "O···H 2.20, O···O 2.44, O···O 2.52, O···O 2.59, O···O 2.60, O···O 2.64", "gas's_Bader_charge": -0.06, "gas's_share_of_its_free_spin": 0.98, "from_its_centre_to_the_untouched_film's_nearest_atom_Å": 2.12, "film's_largest_move_Å": "O 0.39", "film's_strain_energy_eV": 0.35, "film's_bonds_changed": "none", "gas's_atoms_from_its_centre_Å": "O -0.57 0.24 0.02; O 0.57 -0.24 -0.02"}}, "barrier_to_diffusion_eV": {"r²SCAN+rVV10": 1.25, "rev-vdW-DF2": 1.31, "PBE0-D3(BJ)": 1.4, "r²SCAN": 1.29}, "the_step_across_that_top_in_r²SCAN+rVV10": {"gas's_move_Å": 6.4, "film's_largest_move_Å": 0.3, "smallest_ring_found_that_the_gas_passes_through": "Si₇O₇", "top_above_the_minima_on_its_two_sides,_at_the_relaxations'_settings_eV": [0.92, 1.24]}}, "cell 2": {"search": "The potential tried 73 windows and relaxed 28 hops among 31 sites, in 27,013 force calls. The path repeats after 11.9 Å. DFT was run at 2 of its 4 tops, and at 3 of rival paths.", "highest_top": {"energy_above_the_free_gas_eV": {"r²SCAN+rVV10": 0.11, "rev-vdW-DF2": 0.26, "PBE0-D3(BJ)": 0.28, "r²SCAN": 0.34}, "r²SCAN+rVV10": {"it_is": "a converged saddle", "zero-point_energy_above_the_free_gas's_eV": 0.04, "gas's_wavenumbers_per_cm": [100, 120, 180, 230, 1620], "gas's_bonds_Å": [1.226], "nearest_contacts_Å": "O···O 2.64, O···O 2.66, O···O 2.71, O···O 2.76, O···O 2.81, O···O 2.87", "gas's_Bader_charge": -0.03, "gas's_share_of_its_free_spin": 0.99, "from_its_centre_to_the_untouched_film's_nearest_atom_Å": 2.37, "film's_largest_move_Å": "O 0.22", "film's_strain_energy_eV": 0.09, "film's_bonds_changed": "none", "gas's_atoms_from_its_centre_Å": "O 0.31 0.33 0.41; O -0.31 -0.33 -0.41"}}, "barrier_to_diffusion_eV": {"r²SCAN+rVV10": 0.44, "rev-vdW-DF2": 0.55, "PBE0-D3(BJ)": 0.53, "r²SCAN": 0.46}, "the_step_across_that_top_in_r²SCAN+rVV10": {"gas's_move_Å": 5.3, "film's_largest_move_Å": 0.2, "smallest_ring_found_that_the_gas_passes_through": "Si₁₀O₁₀", "top_above_the_minima_on_its_two_sides,_at_the_relaxations'_settings_eV": [0.18, 0.44]}}, "cell 3": {"search": "The potential tried 73 windows and relaxed 42 hops among 32 sites, in 34,641 force calls. The path repeats after 11.7 Å. DFT was run at 3 of its 8 tops, and at 3 of rival paths.", "highest_top": {"energy_above_the_free_gas_eV": {"r²SCAN+rVV10": 0.78, "rev-vdW-DF2": 0.93, "PBE0-D3(BJ)": 0.97, "r²SCAN": 1.03}, "r²SCAN+rVV10": {"it_is": "a converged saddle", "zero-point_energy_above_the_free_gas's_eV": 0.05, "gas's_wavenumbers_per_cm": [130, 160, 270, 290, 1620], "gas's_bonds_Å": [1.224], "nearest_contacts_Å": "O···O 2.45, O···O 2.53, O···O 2.60, O···O 2.83, O···Si 2.83, O···O 2.86", "gas's_Bader_charge": -0.03, "gas's_share_of_its_free_spin": 0.98, "from_its_centre_to_the_untouched_film's_nearest_atom_Å": 1.69, "film's_largest_move_Å": "H 1.80", "film's_strain_energy_eV": 0.49, "part_of_that_which_stays_once_the_film_is_relaxed_without_the_gas_eV": 0.03, "film's_bonds_changed": "none", "gas's_atoms_from_its_centre_Å": "O -0.11 -0.14 -0.59; O 0.11 0.14 0.59"}}, "barrier_to_diffusion_eV": {"r²SCAN+rVV10": 1.09, "rev-vdW-DF2": 1.21, "PBE0-D3(BJ)": 1.16, "r²SCAN": 1.12}, "the_step_across_that_top_in_r²SCAN+rVV10": {"gas's_move_Å": 2.9, "film's_largest_move_Å": 0.6, "smallest_ring_found_that_the_gas_passes_through": "Si₁₁O₁₁", "top_above_the_minima_on_its_two_sides,_at_the_relaxations'_settings_eV": [0.67, 0.16]}}, "cell 4": {"search": "The potential tried 71 windows and relaxed 17 hops among 36 sites, in 16,951 force calls. The path repeats after 12.1 Å. DFT was run at 1 of its 3 tops, and at 0 of rival paths.", "highest_top": {"energy_above_the_free_gas_eV": {"r²SCAN+rVV10": 0.21, "rev-vdW-DF2": 0.37, "PBE0-D3(BJ)": 0.36, "r²SCAN": 0.44}, "r²SCAN+rVV10": {"it_is": "a converged saddle", "zero-point_energy_above_the_free_gas's_eV": 0.04, "gas's_wavenumbers_per_cm": [80, 90, 210, 250, 1630], "gas's_bonds_Å": [1.224], "nearest_contacts_Å": "O···O 2.58, O···O 2.61, O···O 2.69, O···O 2.77, O···O 2.86, O···O 3.00", "gas's_Bader_charge": -0.03, "gas's_share_of_its_free_spin": 0.99, "from_its_centre_to_the_untouched_film's_nearest_atom_Å": 2.28, "film's_largest_move_Å": "H 0.51", "film's_strain_energy_eV": 0.17, "film's_bonds_changed": "none", "gas's_atoms_from_its_centre_Å": "O -0.46 0.36 -0.17; O 0.46 -0.36 0.17", "film's_atoms_within_4_Å_of_that_centre": "O 0.71 1.56 1.88; O 0.20 -2.17 -1.69; O -0.80 -0.53 2.64; O -1.48 -0.25 -2.58; O 2.20 -0.53 -2.08; Si 0.27 0.58 3.09; O 0.62 1.41 -2.90; O -3.21 -0.47 0.69; Si -1.09 -1.82 -2.58; Si 1.79 -2.08 -1.99; Si 0.85 3.05 1.36; O 1.57 3.11 -0.07; Si -0.95 1.14 -3.23; Si 2.15 0.92 -2.75; O 2.65 -2.64 -0.76; O 1.60 -0.21 3.54; H -3.70 -1.25 0.36; O -0.60 3.71 1.22"}}, "barrier_to_diffusion_eV": {"r²SCAN+rVV10": 0.51, "rev-vdW-DF2": 0.61, "PBE0-D3(BJ)": 0.55, "r²SCAN": 0.53}, "the_step_across_that_top_in_r²SCAN+rVV10": {"gas's_move_Å": 2.6, "film's_largest_move_Å": 0.7, "smallest_ring_found_that_the_gas_passes_through": "Si₁₀O₁₀", "top_above_the_minima_on_its_two_sides,_at_the_relaxations'_settings_eV": [0.22, 0.1]}}, "cell 5": {"search": "The potential tried 71 windows and relaxed 19 hops among 29 sites, in 19,886 force calls. The path repeats after 12.0 Å. DFT was run at 1 of its 4 tops, and at 1 of rival paths.", "highest_top": {"r²SCAN+rVV10": {"it_is": "a converged saddle", "zero-point_energy_above_the_free_gas's_eV": 0.03, "gas's_wavenumbers_per_cm": [60, 80, 190, 220, 1630], "gas's_bonds_Å": [1.224], "nearest_contacts_Å": "O···H 1.97, O···H 2.56, O···O 2.65, O···O 2.74, O···O 2.77, O···O 2.99", "gas's_Bader_charge": -0.02, "gas's_share_of_its_free_spin": 0.99, "from_its_centre_to_the_untouched_film's_nearest_atom_Å": 0.63, "film's_largest_move_Å": "H 2.04", "film's_strain_energy_eV": 0.77, "film's_bonds_changed": "none", "gas's_atoms_from_its_centre_Å": "O -0.18 -0.53 0.25; O 0.18 0.53 -0.25", "film's_atoms_within_4_Å_of_that_centre": "H -1.77 -1.20 -0.69; O 2.13 -0.14 1.51; O -2.20 -1.13 -1.55; H -0.15 3.00 0.36; O -1.56 1.37 -2.20; O 0.38 1.65 2.51; O -1.90 0.47 2.50; Si -1.63 -0.18 -2.72; O 3.03 -0.56 -0.94; O -0.12 -0.53 -3.21; Si 1.70 0.75 2.79; Si 3.39 0.05 0.52; Si -1.12 1.74 3.11; O -0.78 3.71 0.20; O 3.56 1.66 0.38; O 2.29 0.57 -3.21"}}, "the_step_across_that_top_in_r²SCAN+rVV10": {"gas's_move_Å": 6.0, "film's_largest_move_Å": 1.7, "smallest_ring_found_that_the_gas_passes_through": "Si₁₀O₁₀", "top_above_the_minima_on_its_two_sides,_at_the_relaxations'_settings_eV": [0.96, 0.74]}}}, "run_times": ["r²SCAN+rVV10 relaxation and vibrations of the free gas, in VASP (2 atoms): 442 s on 16 vCPUs (AMD EPYC).", "single points in r²SCAN+rVV10, then rev-vdW-DF2, then r²SCAN, then PBE0-D3(BJ), in VASP, 16 runs (2 to 119 atoms): 340 to 3,303 s each on 16 vCPUs (AMD EPYC, Intel Xeon).", "r²SCAN+rVV10 relaxation of the film alone, in VASP, 9 runs (117 atoms): 204 to 605 s each on 16 vCPUs (AMD EPYC, Intel Xeon).", "the search for sites and paths with the learned potential PET-MAD-S 1.6, 5 runs (119 atoms): 2,340 to 7,082 s each on 16 vCPUs (AMD EPYC, Intel Xeon).", "r²SCAN+rVV10 relaxation of the gas at a site, in VASP, 20 runs (119 atoms): 343 to 2,107 s each on 16 vCPUs (AMD EPYC, Intel Xeon).", "r²SCAN+rVV10 search for the saddle at a top, in VASP, 18 runs (119 atoms): 768 to 9,195 s each on 16 vCPUs (AMD EPYC, Intel Xeon).", "r²SCAN+rVV10 relaxations from both sides of the highest top, in VASP, 5 runs (119 atoms): 1,435 to 6,760 s each on 16 vCPUs (AMD EPYC, Intel Xeon).", "single points in r²SCAN+rVV10, in VASP, 10 runs (117 atoms): 235 to 327 s each on 16 vCPUs (AMD EPYC, Intel Xeon).", "r²SCAN+rVV10 vibrations of the gas in the held film, in VASP, 10 runs (119 atoms): 1,080 to 2,035 s each on 16 vCPUs (AMD EPYC, Intel Xeon)."]}